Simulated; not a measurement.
{"formula": "KV2O4(IO3)3", "space_group": "Ima2", "property": "the gap and the moments in a hybrid functional", "method": {"name": "a hybrid functional, starting from the crystal as relaxed in r²SCAN", "program": "dft", "settings": {"hybrid": "r2SCANh"}, "run_in": "r²SCANh", "as_run": ["The DFT code calculated the crystal as relaxed in r²SCAN, with no atom moved, in r²SCANh, which has 10% exact exchange at every range, with the rest of exchange and correlation from r²SCAN."], "in_general": "Bands and any moments are made self-consistent in the hybrid from the ground state's magnetic order, with atoms held and without spin–orbit coupling. The less a crystal screens, the more exact exchange it needs. In our tests against 125 nonmagnetic solids' measured gaps, HSE06 was mostly nearer where PBE0 gave under 5 eV, which averaged 0.5 too wide. PBE0 was nearer above. Beyond 6.5 eV both fell short. The DFT code gives the levels and the moments, and our own scripts find the band edges among them."}, "notes": ["The DFT code calculated the crystal as relaxed in r²SCAN, with no atom moved, in r²SCANh, which has 10% exact exchange at every range, with the rest of exchange and correlation from r²SCAN."], "values": {"band_gap_by_r²SCANh_in_eV": 2.57}, "structure": {"cell": {"a": 13.806, "b": 10.267, "c": 8.093}, "sites": [["K", "4b", 0.25, 0.1064, 0.0047], ["V", "8c", 0.129, 0.017, 0.4594], ["I", "4b", 0.25, 0.7199, 0.2141], ["I", "8c", 0.0113, 0.2457, 0.2268], ["O", "4a", 0, 0, 0.5043], ["O", "4b", 0.25, 0.5191, 0.8795], ["O", "4b", 0.25, 0.6525, 0.4179], ["O", "8c", 0.0408, 0.1581, 0.9037], ["O", "8c", 0.1005, 0.11, 0.2551], ["O", "8c", 0.0973, 0.6597, 0.7982], ["O", "8c", 0.1496, 0.6175, 0.1309], ["O", "8c", 0.1531, 0.141, 0.5743]], "relaxed_in": "r²SCAN", "starting_structure": "a measured one from the Crystallography Open Database"}, "notes_on_the_results": {"notes": ["Band gap (r²SCANh): 2.57 eV, direct, at the zone-boundary point k = (1, 0, 0). r²SCAN's own gap is 1.85 eV, and direct. Here k is in the reciprocal axes of the conventional cell."]}, "run_times": {"this_calculation": ["r²SCANh single point with band energies (38 atoms, 3×3×3 k-mesh, bands at 6 k-points): 72 s on 32 vCPUs (AMD EPYC)."]}}